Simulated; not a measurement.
{"formula": "KGeICl2", "space_group": "P2_1/m", "property": "band gap", "method": {"name": "HSE06, without phonons or spin–orbit coupling, but for the values that name the coupling", "program": "dft", "known_error": "In our tests on 31 oxides and halides of Zn, Cd, Ga, In, Ge, Sn or Sb, HSE06's gap was nearly always narrower than the measured one, by 0.55 eV on average."}, "notes": ["The change that spin–orbit coupling makes to the gap is from HSE06 made self-consistent with it.", "If this is a halide perovskite, its gap with the coupling is far too narrow: in our tests by 0.5 eV with germanium, and in static cubic cells by 1.1 to 2.1 with tin and 1.5 with lead.", "Coordinates of k are in the reciprocal axes of the conventional cell."], "values": {"band_gap_eV": 2.81, "gap_type": "indirect", "valence_top_at": "zone-boundary point k = (0.5, 0, −0.5)", "conduction_bottom_at": "zone-boundary point k = (0.5, 0, 0)", "least_direct_gap_eV": 2.85, "least_direct_gap_at": "zone-boundary point k = (0.5, 0, −0.5)", "band_gap_with_spin_orbit_eV": 2.72, "least_direct_gap_with_spin_orbit_eV": 2.75}, "structure": {"cell": {"a": 6.094, "b": 6.833, "c": 7.68, "beta": 102.69}, "sites": [["K", "2e", 0.1847, 0.25, 0.3121], ["Ge", "2e", 0.3708, 0.25, 0.8696], ["I", "2e", 0.8243, 0.25, 0.8699], ["Cl", "4f", 0.293, -0.0013, 0.6645]], "relaxed_in": "r²SCAN+rVV10", "starting_structure": "a calculated one, made by putting other elements into a structure from the Materials Project or the Crystallography Open Database and relaxing it with the learned potential PET-OMat"}, "ground_state": {"method": "r²SCAN+rVV10", "program": "dft", "energy_above_hull_meV_per_atom": 15, "band_gap_eV": 2.38, "band_gap_with_spin_orbit_eV": 2.3, "magnetic_order": "none"}, "run_times": {"this_property": ["HSE06 single point with band energies, 2 runs (10 atoms): 11 s (12 k-points, bands at 2 k-points) and 17 s (36 k-points, bands at 5 k-points) on 16 vCPUs (Intel Xeon).", "HSE06+SOC single point with band energies (10 atoms, 12 k-points, bands at 2 k-points): 70 s on 16 vCPUs (Intel Xeon).", "Together these used 26 vCPU-minutes."]}}